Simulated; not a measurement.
{"formula": "NaMo(SO4)2", "space_group": "P-3", "property": "relaxed structure and formation energy", "method": {"name": "r²SCAN+U (U = 2.7 eV on Mo)", "program": "dft", "known_error": "On oxides and halides with a U in our tests, it missed measured formation enthalpies by 0.03 eV per atom and volumes by 1% on average. Its competing phases and elements may have used any of our builds. Put on one zero, their energies agreed within 0.13 meV per atom in nine of ten, but about one magnetic run in fifty ended in another state."}, "notes": ["The hull is built from a list of measured and predicted phases of these elements, in the same method. Most of those were relaxed by a learned potential and then loosely by DFT, which in a few left the potential's cell as it was.", "The energies of the metals with a U, and of O₂, F₂ and Cl₂, each have a shift that is fitted to measured formation enthalpies.", "A label such as O1 counts that element's sites, in the structure's order.", "The formation energy is relative to bcc Na, Mo's fitted energy, orthorhombic S₈ and O₂'s fitted energy.", "Our list of phases has no other structure of this formula, so none was compared.", "The gap in r²SCAN+U may be too narrow, but a U on Mo or W can also open a gap in a crystal that is really a metal.", "r²SCAN+U can choose the wrong magnetic order, or give one to a crystal that really has none."], "caution": "Some of these results are doubtful; see the notes after them.", "values": {"formation_energy_eV_per_atom": -1.791, "energy_above_hull_meV_per_atom": 0, "band_gap_eV": 4.36, "gap_is_direct": false, "least_direct_gap_eV": 4.59, "density_g_per_cm3": 3.37, "volume_Å3_per_atom": 12.77, "magnetic_order": "ferromagnetic", "kind_of_order_is_decided_in_this_method": false, "net_moment_μB_per_formula_unit": 3.0, "dimensions_of_bonding": 3, "is_polar": false, "nearest_neighbours_Å": {"S–O": 1.44, "Mo–O": 2.11, "Na–O": 2.84}, "neighbours": {"Na": "12 O (6 at 2.84 and 6 at 2.95 Å) [distorted NaO₁₂ cuboctahedron]", "Mo": "6 O at 2.11 Å [MoO₆ octahedron, angles 84 to 96°]", "S": "4 O (1 at 1.44 and 3 at 1.49 Å)", "O1": "1 S at 1.44 Å and 3 Na at 2.84 Å", "O2": "1 S at 1.49 Å, 1 Mo at 2.11 Å (S–O–Mo 136°) and 1 Na at 2.95 Å"}, "shortest_distances_of_other_pairs_Å": {"Na–Mo": 3.78}, "lowest_mixture_of_other_formulas": [{"formula": "MoO(SO4)", "space_group": "P-1", "share_of_atoms": 0.486, "formation_energy_eV_per_atom": -1.719, "structure_is_from": "Alexandria"}, {"formula": "Na2S2O7", "space_group": "P-1", "share_of_atoms": 0.458, "formation_energy_eV_per_atom": -1.842, "structure_is_from": "the Materials Project"}, {"formula": "MoO2", "space_group": "P4_2/mnm", "share_of_atoms": 0.042, "formation_energy_eV_per_atom": -2.052, "structure_is_from": "the Materials Project"}, {"formula": "S", "share_of_atoms": 0.014}], "energy_above_that_mixture_meV_per_atom": -25}, "structure": {"cell": {"a": 4.836, "c": 7.566}, "sites": [["Na", "1a", 0, 0, 0], ["Mo", "1b", 0, 0, 0.5], ["S", "2d", "1/3", "2/3", 0.2559], ["O", "2d", "1/3", "2/3", 0.0651], ["O", "6g", 0.0584, 0.3644, 0.3237]], "relaxed_in": "r²SCAN+U (U = 2.7 eV on Mo)", "before_relaxation": {"source": "a calculated one from the Alexandria database", "space_group": "P-3", "cell": {"a": 4.937, "c": 7.845}, "sites": [["Na", "1a", 0, 0, 0], ["Mo", "1b", 0, 0, 0.5], ["S", "2d", "1/3", "2/3", 0.2622], ["O", "2d", "1/3", "2/3", 0.0767], ["O", "6g", 0.0659, 0.3657, 0.3277]]}}, "notes_on_the_results": {"notes": ["DFT reaches this structure both by itself and after a learned potential has taken the relaxation's first steps. No distortion of lower symmetry was looked for, except any that an order of spins or orbitals brings, so the crystal may be unstable against one.", "Through its 12 O, Na shares faces with 2 Mo, and edges with 6 Na and 6 S. Through its 6 O, Mo shares faces with 2 Na, and corners with 6 S. Through its 4 O, S shares edges with 3 Na, and corners with 3 Mo.", "The magnetic order is undecided, since the lowest states are too close to rank with confidence.", "Occupations of the d shells' natural orbitals, out of 1 for each spin, with U = 2.7 eV on Mo: Mo, majority 0.98 × 3, 0.26 × 2 and minority 0.23 × 2, 0.10, 0.07 × 2.", "The band gap runs from the top of the valence bands at a point near k = (0.43, −0.34, 0.22) in the majority spin to the bottom of the conduction bands at M in the other. At their nearest, the two edges' k-points lie 0.28 Å⁻¹ apart. The least direct gap within one spin lies at a point near k = (0.24, 0.09, 0.33). Here k is in the reciprocal axes of the conventional cell."]}, "run_times": {"relaxation_and_ground_state": ["The learned potential PET-MAD, first guess at the structure, which DFT may not use (12 atoms): 12 s on 4 vCPUs (AMD EPYC).", "r²SCAN+U single point, 5 runs (spin-polarised): from 9 s (12 atoms, 48 k-points, light settings) to 18 s (24 atoms, 32 k-points, light settings) on 4 vCPUs (Intel Xeon), summing to 67 s.", "r²SCAN+U single point, 3 runs (spin-polarised, light settings): from 5 s (24 atoms, 24 k-points) to 16 s (48 atoms, 16 k-points) on 16 vCPUs, summing to 31 s.", "r²SCAN+U relaxation, 5 runs (spin-polarised): from 6 s (12 atoms, 75 k-points, 6 steps) to 19 s (24 atoms, 144 k-points, 2 steps) on 16 vCPUs, summing to 58 s.", "r²SCAN+U single point (12 atoms, 48 k-points, light settings): 6 s on 4 vCPUs (Intel Xeon).", "r²SCAN+U single point with band energies, 3 runs (12 atoms, 288 k-points, spin-polarised): from 9 s (bands at 90 k-points) to 12 s (bands at 59 k-points) on 16 vCPUs, summing to 32 s.", "Together these used 38 vCPU-minutes."]}}